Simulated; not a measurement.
{"formula": "K2DyBiTe4", "space_group": "P2/m", "property": "relaxed structure and formation energy", "method": {"name": "r²SCAN+rVV10", "program": "Our DFT code, and our DFT code for spin–orbit coupling"}, "notes": ["A learned potential took the relaxation's first steps, and DFT finished it. No distortion of lower symmetry was looked for, except any that an order of spins or orbitals brings, so the crystal may be unstable against one.", "The values with spin–orbit coupling rest on a further run, with no atom moved. All the others leave it out. In our tests on four compounds of Pb, formation energies lay 0.12 eV per atom below measured enthalpies on average without the coupling, and 0.03 below with it.", "The hull is built from a list of measured and predicted phases of these elements, in the same method. Most of those were relaxed by a learned potential and then loosely by DFT, which in a few left the potential's cell as it was.", "A label such as K1 counts that element's sites, in the structure's order.", "Our list of phases has no other structure of this formula, so none was compared.", "Dy is calculated as trivalent, with its 4f electrons held in the core, so their moment and levels are left out. Its PAW file is pslibrary's, regenerated with an added f projector that was set by agreement with VASP.", "Without spin–orbit coupling, the gap in r²SCAN+rVV10 of a compound of Pb, Bi or Po can be far wider than the real one, as it is in PbTe and Bi₂Te₃.", "With spin–orbit coupling a gap in r²SCAN+rVV10 is usually too narrow, so it needn't be nearer the real one than the gap without."], "values": {"formation_energy_eV_per_atom": -1.187, "energy_above_hull_meV_per_atom": 4, "band_gap_eV": 1.9, "gap_is_direct": false, "least_direct_gap_eV": 1.99, "density_g_per_cm3": 5.59, "volume_Å3_per_atom": 35.62, "magnetic_order_without_4f_moments": "none", "formation_energy_with_spin_orbit_eV_per_atom": -1.148, "band_gap_with_spin_orbit_eV": 1.19, "least_direct_gap_with_spin_orbit_eV": 1.28, "dimensions_of_bonding": 3, "is_polar": false, "nearest_neighbours_Å": {"Dy–Te": 3.09, "Bi–Te": 3.14, "K–Te": 3.47}, "neighbours": {"K1": "6 Te at 3.47 Å [KTe₆ octahedron, angles 80 to 100°]", "K2": "6 Te at 3.51 Å [KTe₆ octahedron, angles 79 to 101°]", "Dy": "6 Te (2 at 3.09 and 4 at 3.10 Å) [DyTe₆ octahedron]", "Bi": "6 Te at 3.14 Å [BiTe₆ octahedron, angles 87 to 93°]", "Te1": "2 Dy at 3.10 Å, 1 Bi at 3.14 Å and 3 K (1 at 3.47 and 2 at 3.51 Å)", "Te2": "1 Dy at 3.09 Å, 2 Bi at 3.14 Å and 3 K (2 at 3.47 and 1 at 3.51 Å)"}, "lowest_mixture_of_other_formulas": [{"formula": "KBiTe2", "space_group": "R-3m", "share_of_atoms": 0.5, "formation_energy_eV_per_atom": -0.729, "structure_is_by_analogy": true}, {"formula": "KDyTe2", "space_group": "R-3m", "share_of_atoms": 0.5, "formation_energy_eV_per_atom": -1.652, "structure_is_by_analogy": true}], "energy_above_that_mixture_meV_per_atom": 4}, "structure": {"cell": {"a": 7.827, "b": 4.489, "c": 8.511, "beta": 107.63}, "sites": [["K", "1a", 0, 0, 0], ["K", "1e", 0.5, 0.5, 0], ["Dy", "1f", 0, 0.5, 0.5], ["Bi", "1g", 0.5, 0, 0.5], ["Te", "2m", 0.2328, 0, 0.7114], ["Te", "2n", 0.257, 0.5, 0.2861]], "relaxed_in": "r²SCAN+rVV10", "before_relaxation": {"source": "a calculated one from the Alexandria database", "space_group": "P2/m", "cell": {"a": 7.932, "b": 4.527, "c": 8.655, "beta": 107.34}, "sites": [["K", "1a", 0, 0, 0], ["K", "1e", 0.5, 0.5, 0], ["Dy", "1f", 0, 0.5, 0.5], ["Bi", "1g", 0.5, 0, 0.5], ["Te", "2m", 0.2312, 0, 0.7082], ["Te", "2n", 0.2577, 0.5, 0.2895]]}}, "notes_on_the_results": {"notes": ["Through its 6 Te, Dy shares edges with 2 Dy and 4 Bi. Through its 6 Te, Bi shares edges with 4 Dy and 2 Bi. That count leaves out K.", "The formation energy is relative to bcc K, hcp Dy (with weak ferromagnetic 5d moments in r²SCAN+rVV10; another order or stacking of that metal may lie slightly lower), rhombohedral Bi and trigonal Te.", "Formation energies here have false steps from one lanthanide to the next. The energy above the hull mostly cancels these steps. These calculations overstate the lanthanides' contraction. In our r²SCAN tests against measured cells, insulators' volumes were typically 2% too large with Pr or Nd and 1 to 2% too small with Dy to Tm, against 0.5% too large with Y, La or Lu.", "No moments survive from a start with parallel spins.", "The band gap is indirect, from Γ to the zone-boundary point k = (0.5, 0, 0). The least direct gap lies at the zone-boundary point k = (0.5, 0, 0). Here k is in the reciprocal axes of the conventional cell.", "The earlier builds can't add it with PAW files that hold 4f electrons in the core. The two runs' gaps are 1.18 eV with the coupling and 1.90 eV without it, and the gap that is given adds that change to the ground state's own."], "on_the_method": {"known_error": "On compounds with a large volume per atom in our tests, it missed measured formation enthalpies by 0.06 eV per atom and volumes by 1.7% on average. Its competing phases and elements may have used any of our builds. Put on one zero, their energies agreed within 0.13 meV per atom in nine of ten, but about one magnetic run in fifty ended in another state."}}, "run_times": {"relaxation_and_ground_state": ["The learned potential PET-OMat, first guess at the structure, which DFT may not use (8 atoms): 11 s on 4 vCPUs (AMD EPYC).", "Our DFT code, r²SCAN+rVV10 single point (8 atoms, 32 k-points, spin-polarised): 10 s on 4 vCPUs (AMD EPYC).", "Our DFT code, r²SCAN+rVV10 relaxation (8 atoms, 32 k-points, 6 steps): 11 s on 4 vCPUs (AMD EPYC).", "Our DFT code, r²SCAN+rVV10 relaxation (8 atoms, 140 k-points, 4 steps): 19 s on 16 vCPUs (Intel Xeon).", "Our DFT code, r²SCAN+rVV10 single point with band energies (8 atoms, 32 k-points, bands at 96 k-points): 13 s on 16 vCPUs (Intel Xeon).", "Our DFT code, r²SCAN+rVV10 single point with band energies (8 atoms, 32 k-points, bands at 28 k-points): 9 s on 4 vCPUs (AMD EPYC).", "Our DFT code, r²SCAN+rVV10 single point with band energies (8 atoms, 24 k-points, bands at 12 k-points): 27 s on 4 vCPUs (Intel Xeon).", "Our DFT code, r²SCAN+rVV10+SOC single point with band energies (8 atoms, 24 k-points, bands at 12 k-points, with a search for the band edges over many further k-points): 64 s on 4 vCPUs (Intel Xeon).", "Together these used 17 vCPU-minutes."]}}